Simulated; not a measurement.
{"formula": "Y3Fe5O12", "space_group": "Ia-3d", "property": "the elastic constants, and the bulk, shear and Young's moduli, in a hybrid", "method": {"name": "small strains in a hybrid, starting from the crystal as relaxed in r²SCAN0", "program": "dft", "run_in": "r²SCAN0", "as_run": ["The DFT code strained the relaxed crystal in r²SCAN0. Its stresses aren't corrected for its coarse k-mesh, since r²SCAN may not hold this insulator's state."], "in_general": "The crystal is strained slightly along each independent direction, in the hybrid that relaxed it and its own magnetic order. Each cell's atoms are relaxed on a coarse k-mesh, and r²SCAN's change of stress on a fine one corrects for that, except in a magnetic or correlated insulator, or where a strain nearly closes r²SCAN's gap. The moduli are Hill's means at 0 K. The DFT code relaxes the crystal and each strained cell's atoms, and gives the stresses. Our own scripts combine them and fit the constants."}, "caution": "Some of these results are doubtful; see the notes after them.", "values": {"bulk_modulus_in_GPa": 176, "shear_modulus_in_GPa": 84, "Young's_modulus_in_GPa": 218}, "structure": {"cell": {"a": 12.326}, "sites": [["Y", "24c", 0.125, 0, 0.25], ["Fe", "16a", 0, 0, 0], ["Fe", "24d", 0.375, 0, 0.25], ["O", "96h", 0.0271, 0.0565, 0.6506]], "relaxed_in": "r²SCAN0", "starting_structure": "a measured one from the Crystallography Open Database"}, "notes_on_the_results": {"notes": ["The DFT code strained the relaxed crystal in r²SCAN0. Its stresses aren't corrected for its coarse k-mesh, since r²SCAN may not hold this insulator's state.", "Elastic constants in GPa (atoms relaxed under strains of about 1%): C₁₁ = 290, C₁₂ = 119, C₄₄ = 83.3.", "A polycrystal, by Hill's mean: bulk modulus 176 GPa, shear modulus 84.2 GPa, Young's modulus 218 GPa, Poisson's ratio 0.29."]}, "run_times": {"this_calculation": ["r²SCAN0 relaxation in a fixed cell for the elastic constants, 3 runs (80 atoms, 2 k-points, spin-polarised): from 20 min (3 steps) to 34 min (7 steps) on 32 vCPUs, summing to 78 min."]}}